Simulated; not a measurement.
{"formula": "CsPbI3", "space_group": "Pnma", "property": "the band gap in the modified Becke–Johnson potential, a semilocal stand-in for a hybrid", "method": {"name": "the mBJ potential, starting from the crystal as relaxed in r²SCAN+rVV10", "program": "VASP 6.6.1", "run_in": "mBJ", "in_general": "Tran and Blaha's potential (2009) is made for gaps. It is self-consistent on the ground state's structure and magnetic order, without spin–orbit coupling. In our tests against measured gaps, it erred by 0.2 eV without bias for 29 common s–p semiconductors, where r²SCAN was 0.55 too low. mBJ averaged 0.7 too low for wide-gap insulators, 0.4 for empty d shells and 1.3 for copper(I). Open d shells can be far off. VASP gives the potential and its levels, and our own scripts find the band edges.", "caveats": ["The authors of mBJ fitted its two parameters to the measured band gaps of 23 solids, and this crystal may have been among them.", "Two forms have this group. This is the yellow one, and the black perovskite is calculated apart."]}, "values": {"band_gap_in_mBJ_in_eV": 3.17, "excess_of_the_least_direct_gap_over_the_band_gap_in_mBJ_in_eV": 0.03}, "structure": {"cell": {"a": 10.448, "b": 4.789, "c": 17.746}, "sites": [["Cs", "4c", 0.0836, 0.25, 0.1715], ["Pb", "4c", 0.3396, 0.25, 0.9391], ["I", "4c", 0.1999, 0.25, 0.7862], ["I", "4c", 0.3385, 0.25, 0.5022], ["I", "4c", 0.4669, 0.25, 0.1142]], "relaxed_in": "r²SCAN+rVV10", "starting_structure": "a measured one from the Crystallography Open Database"}, "notes_on_the_results": {"notes": ["Band gap in mBJ, by VASP, on the structure that r²SCAN+rVV10 gave: 3.17 eV, indirect, from a point near k = (0, 0.17, 0) to the zone-boundary point k = (0.5, 0, 0.5). The least direct gap is 3.20 eV, at a point near k = (0.41, 0, 0). Here k is in the reciprocal axes of the conventional cell.", "The potential's strength c, which follows from the cell's mean of |∇ρ|/ρ, is 1.26. Becke and Johnson's own potential has c = 1.", "Band gap in r²SCAN+rVV10 itself, by our DFT code in the ground state: 2.82 eV, indirect, from a point near k = (0, 0.17, 0) to the zone-boundary point k = (0.5, 0, 0.5)."]}, "run_times": {"this_calculation": ["VASP, mBJ ground state and band-edge search (20 atoms, 12 k-points): 14 min on 16 vCPUs (AMD EPYC)."]}}